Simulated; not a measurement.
{"formula": "Zn3SnS2F6", "space_group": "P-3m1", "property": "elastic stiffness", "method": {"name": "r²SCAN, from the stresses under strains of about 1% with the atoms relaxed, at 0 K", "program": "dft", "known_error": "In our tests of r²SCAN on semiconductors and insulators without moments, the bulk modulus was typically 6% from the measured one (167 crystals), and the shear modulus 4%, mostly too high (57)."}, "notes": ["The constants are the independent ones, in Voigt's notation, with x along a and y in the plane of a and b.", "The first three moduli are a polycrystal's, as Hill's means of Reuss's and Voigt's bounds, and they give the sound speeds and the Debye temperature. The hydrostatic bulk modulus is a single crystal's, in the limit of zero pressure. The minimum conductivity is Cahill's estimate of what vibrations alone would carry in the same solid fully disordered, at high temperature, and isn't the crystal's.", "An elastically stable crystal can still have unstable vibrations.", "The values leave out spin–orbit coupling.", "The remaining notes are on the crystal's structure and ground state.", "The gap of a halide in r²SCAN is typically 25 to 35% too narrow, by our tests."], "values": {"bulk_modulus_GPa": 45.2, "shear_modulus_GPa": 24.9, "young_modulus_GPa": 63.0, "poisson_ratio": 0.27, "elastically_stable": true, "elastic_constants_GPa": {"C11": 90.8, "C12": 35.4, "C13": 29.3, "C33": 53.5, "C44": 26.1, "C14": 0.9}, "density_g_per_cm3": 4.52, "hydrostatic_bulk_modulus_GPa": 43.4, "bulk_modulus_bounds_GPa": [43.4, 47.0], "shear_modulus_bounds_GPa": [24.3, 25.4], "universal_anisotropy_index": 0.3, "bulk_over_shear_modulus": 1.82, "young_moduli_along_x_y_z_GPa": [69.7, 69.7, 39.9], "linear_compressibilities_along_x_y_z_per_TPa": [4.81, 4.81, 13.4], "longitudinal_sound_speed_km_per_s": 4.16, "transverse_sound_speed_km_per_s": 2.35, "mean_sound_speed_km_per_s": 2.61, "debye_temperature_K": 314, "minimum_lattice_thermal_conductivity_W_per_m_K": 0.81}, "structure": {"cell": {"a": 6.618, "c": 4.778}, "sites": [["Zn", "3e", 0.5, 0, 0], ["Sn", "1b", 0, 0, 0.5], ["S", "2d", "1/3", "2/3", 0.2345], ["F", "6i", 0.1413, 0.8587, 0.741]], "relaxed_in": "r²SCAN", "starting_structure": "a calculated one from the Alexandria database"}, "ground_state": {"method": "r²SCAN", "program": "dft", "energy_above_hull_meV_per_atom": 75, "magnetic_order": "none"}, "run_times": {"this_property": ["r²SCAN relaxation in a fixed cell for the elastic constants, 5 runs (12 atoms, 150 k-points): from 9 s to 20 s (both of those: 4 steps) on 16 vCPUs, summing to 67 s."]}}